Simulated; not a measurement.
{"formula": "V2O5", "space_group": "Pmmn", "property": "thermal expansion", "method": {"name": "the quasi-harmonic approximation to first order (Grüneisen's relation), by finite displacements in r²SCAN+rVV10", "program": "The DFT code for the forces and stresses, with our own scripts for the phonons and their sums", "known_error": "In our test of r²SCAN on 31 insulators without moments, mostly simple and all bonded in three dimensions, the mean coefficient near 300 K was typically 9% from the measured one, and nine in ten were within 20%, while the seven whose axes were compared, all uniaxial, were typically 1 × 10⁻⁶/K off along an axis and 4 at worst, which a crystal that expands more may exceed."}, "notes": ["The phonons are frozen waves at 9 special wavevectors, in supercells of up to 56 atoms, with the crystal pulled and pushed by up to 0.8%.", "The modes and the stiffness are kept as at 0 K, so above 300 K a real crystal's coefficient usually rises further than these do.", "The listed modes are at the volume of 0 K, and their Grüneisen parameters are for pressure from all sides. A single mode's is less sure than a group's, above all at a low frequency.", "Left out are defects, melting and other changes of phase, and any anharmonicity beyond the modes' shift with strain.", "A mean coefficient is over the directions, and at one temperature unless a range is named. The bulk moduli are Reuss's bound. Those at 0 and 300 K are the static lattice's at those temperatures' volumes, so they have only the softening that comes from swelling. The modes are grouped by frequency, and their Grüneisen parameters are weighted by heat capacity. Those, the thermal pressures and any compliances are at the volume of 0 K with zero-point motion, and the mean coefficient is the thermal pressure over three times the modulus there.", "Wavevectors q are in the reciprocal axes of the conventional cell.", "The remaining notes are on the crystal's structure and ground state.", "A real form can lie above another if it is made at high pressure or temperature. DFT can also misrank two forms, as r²SCAN puts rutile above anatase, and hcp Co above bcc.", "In our tests on thirteen oxides of pentavalent V, the gap in r²SCAN was from 13% narrower than the measured one to 30% wider, and more often wider."], "caution": "Some of these results are doubtful; see the notes after them.", "structure": {"origin_choice": 2, "cell": {"a": 3.535, "b": 11.564, "c": 4.222}, "sites": [["V", "4e", 0.25, 0.1018, 0.1118], ["O", "2a", 0.25, 0.25, 1.0064], ["O", "4e", 0.25, 0.1032, 0.4852], ["O", "4e", 0.25, 0.5687, 0.9962]], "relaxed_in": "r²SCAN+rVV10", "starting_structure": "a calculated one from the Materials Project"}, "values": {"mean_linear_expansion_at_300_K_1e-6_per_K": 12.8, "expansion_by_axis_at_300_K_1e-6_per_K": {"a": -0.6, "b": -4.5, "c": 44}, "thermal_pressure_by_axis_at_300_K_MPa_per_K": {"a": 0.98, "b": 1.3, "c": 1.7}, "compliances_at_0_K_per_TPa": null, "mean_linear_expansion_by_temperature_1e-6_per_K": {"100 K": 8.9, "200 K": 11.8, "300 K": 12.8, "400 K": 13.2, "500 K": null, "700 K": null, "1000 K": null, "1300 K": null}, "mean_linear_expansion_from_300_to_1000_K_1e-6_per_K": null, "fully_quasi_harmonic_expansion_at_300_K_1e-6_per_K": null, "mean_gruneisen_parameter_at_300_K": 0.73, "mean_frequency_by_third_of_the_modes_cm-1": {"lowest": 154, "middle": 361, "highest": 756}, "gruneisen_parameter_by_third_of_the_modes": {"lowest": 1.4, "middle": 0.3, "highest": 0.1}, "part_of_mean_expansion_by_third_of_the_modes_1e-6_per_K": {"lowest": 10.6, "middle": 1.8, "highest": 0.3}, "thermal_pressure_at_300_K_MPa_per_K": 1.7, "zero_point_swelling_percent_of_volume": 0.51, "volume_at_300_K_Å3_per_atom": 12.49, "density_at_300_K_g_per_cm3": 3.45, "static_bulk_modulus_GPa": 48, "bulk_modulus_at_0_K_GPa": null, "bulk_modulus_at_300_K_GPa": null, "heat_capacity_at_constant_pressure_at_300_K_J_per_K_mol_atoms": 17.9, "specific_heat_at_300_K_J_per_g_K": 0.689, "calculated_wavevectors": [{"at": "q = (0, 1/2, 0)", "percent_of_zone": 6.2, "modes_as_cm-1_and_gruneisen_parameter": [[46, -0.9], [46, -0.9], [49, 2.5], [49, 2.5], [109, 1.1], [109, 1.1], [141, 2.3], [141, 2.3], [153, 0.5], [153, 0.5], [205, 1.44], [205, 1.44], [221, -0.67], [221, -0.67], [291, 0.41], [291, 0.41], [292, 0.94], [292, 0.94], [298, 0.25], [298, 0.25], [326, 0.66], [326, 0.66], [375, 0.16], [375, 0.16], [400, -0.04], [400, -0.04], [473, -0.2], [473, -0.2], [487, 0.42], [487, 0.42], [518, -0.02], [518, -0.02], [616, 0.04], [616, 0.04], [696, 0.14], [696, 0.14], [973, 0.38], [973, 0.38], [1018, -0.36], [1018, -0.36], [1035, -0.43], [1035, -0.43]]}, {"at": "q = (0, 1/2, 1/4)", "percent_of_zone": 12.5, "modes_as_cm-1_and_gruneisen_parameter": [[58, 5.7], [58, 5.7], [77, 2.2], [77, 2.2], [113, 2.8], [113, 2.8], [135, 2.2], [135, 2.2], [155, 0.9], [155, 0.9], [197, 1.15], [197, 1.15], [223, -0.64], [223, -0.64], [279, 0.58], [279, 0.58], [289, 0.39], [289, 0.39], [295, 0.31], [295, 0.31], [321, 0.6], [321, 0.6], [366, 0.03], [366, 0.03], [402, 0.22], [402, 0.22], [471, -0.22], [471, -0.22], [485, 0.35], [485, 0.35], [511, -0.1], [511, -0.1], [564, -0.2], [564, -0.2], [694, 0.11], [694, 0.11], [834, 0.02], [834, 0.02], [1061, -0.16], [1061, -0.16], [1089, 0.0], [1089, 0.0]]}, {"at": "q = (0, 1/2, 1/2)", "percent_of_zone": 6.2, "modes_as_cm-1_and_gruneisen_parameter": [[90, 3.6], [90, 3.6], [100, 7.1], [100, 7.1], [101, 2.9], [101, 2.9], [129, 1.4], [129, 1.4], [156, 1.2], [156, 1.2], [196, 1.72], [196, 1.72], [225, -0.58], [225, -0.58], [265, 0.21], [265, 0.21], [286, 0.34], [286, 0.34], [292, 0.4], [292, 0.4], [316, 0.53], [316, 0.53], [360, -0.01], [360, -0.01], [408, 0.54], [408, 0.54], [470, -0.25], [470, -0.25], [483, 0.29], [483, 0.29], [501, -0.18], [501, -0.18], [540, -0.19], [540, -0.19], [691, 0.07], [691, 0.07], [796, 0.06], [796, 0.06], [1082, 0.0], [1082, 0.0], [1098, 0.0], [1098, 0.0]]}, {"at": "q = (1/4, 1/2, 0)", "percent_of_zone": 12.5, "modes_as_cm-1_and_gruneisen_parameter": [[90, 2.9], [90, 2.9], [103, 0.7], [103, 0.7], [147, 3.0], [147, 3.0], [175, 1.45], [175, 1.45], [192, -0.18], [192, -0.18], [219, 0.68], [219, 0.68], [227, 0.88], [227, 0.88], [297, 0.19], [297, 0.19], [316, 0.63], [316, 0.63], [320, 0.24], [320, 0.24], [355, 0.04], [355, 0.04], [379, 0.24], [379, 0.24], [419, 0.23], [419, 0.23], [434, 0.06], [434, 0.06], [469, -0.1], [469, -0.1], [522, 0.08], [522, 0.08], [578, 0.47], [578, 0.47], [806, 0.35], [806, 0.35], [903, 0.42], [903, 0.42], [1016, -0.39], [1016, -0.39], [1028, -0.43], [1028, -0.43]]}, {"at": "q = (1/4, 1/2, 1/4)", "percent_of_zone": 25.0, "modes_as_cm-1_and_gruneisen_parameter": [[76, 3.4], [76, 3.4], [114, 1.5], [114, 1.5], [123, 1.5], [123, 1.5], [170, 1.42], [170, 1.42], [183, 0.01], [183, 0.01], [209, 0.22], [209, 0.22], [226, 1.05], [226, 1.05], [292, 0.21], [292, 0.21], [313, 0.18], [313, 0.18], [326, 0.71], [326, 0.71], [356, 0.14], [356, 0.14], [386, 0.47], [386, 0.47], [411, 0.13], [411, 0.13], [434, 0.11], [434, 0.11], [468, -0.12], [468, -0.12], [517, 0.03], [517, 0.03], [574, 0.38], [574, 0.38], [772, 0.15], [772, 0.15], [852, 0.14], [852, 0.14], [1054, -0.13], [1054, -0.13], [1064, -0.06], [1064, -0.06]]}, {"at": "q = (1/4, 1/2, 1/2)", "percent_of_zone": 12.5, "modes_as_cm-1_and_gruneisen_parameter": [[87, 3.5], [87, 3.5], [94, 3.5], [94, 3.5], [123, 1.4], [123, 1.4], [163, 0.9], [163, 0.9], [168, -0.3], [168, -0.3], [204, 0.14], [204, 0.14], [219, 0.88], [219, 0.88], [286, 0.18], [286, 0.18], [313, 0.21], [313, 0.21], [335, 0.97], [335, 0.97], [353, 0.16], [353, 0.16], [389, 0.36], [389, 0.36], [411, 0.46], [411, 0.46], [429, 0.0], [429, 0.0], [466, -0.16], [466, -0.16], [512, -0.01], [512, -0.01], [570, 0.3], [570, 0.3], [747, 0.1], [747, 0.1], [832, 0.13], [832, 0.13], [1074, 0.03], [1074, 0.03], [1083, 0.02], [1083, 0.02]]}, {"at": "q = (1/2, 1/2, 0)", "percent_of_zone": 6.2, "modes_as_cm-1_and_gruneisen_parameter": [[133, 2.4], [133, 2.4], [141, 0.3], [141, 0.3], [159, 2.1], [159, 2.1], [165, 3.6], [165, 3.6], [183, -0.1], [183, -0.1], [240, 0.79], [240, 0.79], [241, 0.93], [241, 0.93], [301, -0.03], [301, -0.03], [331, 0.08], [331, 0.08], [341, 0.05], [341, 0.05], [376, 0.12], [376, 0.12], [397, 0.2], [397, 0.2], [424, 0.24], [424, 0.24], [442, -0.04], [442, -0.04], [487, 0.29], [487, 0.29], [525, 0.18], [525, 0.18], [578, 0.63], [578, 0.63], [810, 0.42], [810, 0.42], [871, 0.39], [871, 0.39], [1018, -0.39], [1018, -0.39], [1020, -0.41], [1020, -0.41]]}, {"at": "q = (1/2, 1/2, 1/4)", "percent_of_zone": 12.5, "modes_as_cm-1_and_gruneisen_parameter": [[103, 2.2], [103, 2.2], [128, 1.7], [128, 1.7], [141, 1.6], [141, 1.6], [147, 0.5], [147, 0.5], [175, -1.12], [175, -1.12], [221, 0.5], [221, 0.5], [224, 0.62], [224, 0.62], [296, 0.03], [296, 0.03], [345, 0.55], [345, 0.55], [360, 0.58], [360, 0.58], [382, 0.24], [382, 0.24], [400, 0.31], [400, 0.31], [424, 0.24], [424, 0.24], [439, 0.02], [439, 0.02], [479, 0.22], [479, 0.22], [520, 0.13], [520, 0.13], [574, 0.55], [574, 0.55], [788, 0.25], [788, 0.25], [852, 0.22], [852, 0.22], [1045, -0.1], [1045, -0.1], [1050, -0.12], [1050, -0.12]]}, {"at": "q = (1/2, 1/2, 1/2)", "percent_of_zone": 6.2, "modes_as_cm-1_and_gruneisen_parameter": [[91, -1.1], [91, -1.1], [91, 3.1], [91, 3.1], [99, -3.0], [99, -3.0], [146, 0.5], [146, 0.5], [171, -1.19], [171, -1.19], [205, 0.46], [205, 0.46], [211, 0.55], [211, 0.55], [291, 0.13], [291, 0.13], [351, 0.62], [351, 0.62], [375, 0.84], [375, 0.84], [386, 0.24], [386, 0.24], [409, 0.67], [409, 0.67], [426, 0.31], [426, 0.31], [436, 0.01], [436, 0.01], [470, 0.09], [470, 0.09], [515, 0.06], [515, 0.06], [570, 0.46], [570, 0.46], [774, 0.21], [774, 0.21], [841, 0.18], [841, 0.18], [1065, 0.04], [1065, 0.04], [1071, 0.02], [1071, 0.02]]}]}, "measured": ["The measured heat capacity is 18.23 J/(K·mol of atoms), at 298 K, by drop calorimetry (Cook, Journal of the American Chemical Society, 1947).", "Measured: bulk modulus 50 GPa.", "Measured: density 3.36 g/cm³ (shcherbinaite, synthetic).", "Measured: density 3.36 g/cm³ (orthorhombic).", "Measured: density 3.4 g/cm³ (given as relative density).", "Measured: heat capacity 18.24 J/(K·mol of atoms) (298.15 K, evaluated compilation).", "Measured: heat capacity 127.7 J/(mol K), or 18.24 J/(K·mol of atoms) (298.15 K, evaluated compilation).", "Measured: heat capacity 127.7 J/(mol K) (298.15 K, evaluated compilation).", "Measured: linear thermal expansion coefficient 17.2 10⁻⁶/K (303 to 902 K, X-ray powder diffraction).", "Measured: linear thermal expansion coefficient 35.2 10⁻⁶/K (along c, 303 to 902 K, X-ray powder diffraction).", "Measured: volume 12.80 Å³/atom (292 K, diffraction).", "Measured: volume 12.91 Å³/atom (diffraction)."], "ground_state": {"method": "r²SCAN+rVV10", "program": "dft", "energy_above_hull_meV_per_atom": 13, "magnetic_order": "none"}, "notes_on_the_results": {"notes": ["As a check, a set that samples the zone more coarsely (4 special wavevectors, in supercells of up to 28 atoms) gives a mean coefficient of 11.5 × 10⁻⁶/K and a mean Grüneisen parameter of 0.66. Along an axis the two sets' coefficients differ by up to 4.3 × 10⁻⁶/K. Both sets were chosen from the lattice alone, since none of the learned potentials could guide the choice.", "By 500 K its length along an axis has changed by over 1.7%, beyond which this first-order theory isn't trusted. At face value, and if the crystal stays solid, its mean coefficients in 10⁻⁶/K are 13.4 at 500 K, 13.6 at 700 K, 13.7 at 1000 K, 13.7 at 1300 K and an average of 13.5 from 300 to 1000 K, none of which is counted as a result.", "The full quasi-harmonic approximation, which lets the crystal soften as it swells, gives 16.2 × 10⁻⁶/K, which differs by over 15%, and so isn't counted as a result. In our test on alkali halides it was 30 to 60% above measurement in PBEsol, and 10 to 25% in r²SCAN, while the first-order value was within 10% in both. Here the full approximation takes each frequency as a straight line in the strain. In our test on seven cubic crystals, a fifth to a third of its rise over the first-order value came from that simplification.", "In the coarser set of wavevectors, the Grüneisen parameters of the groups of modes differ by up to 0.16, and their mean frequencies by up to 2%.", "Modes with a negative Grüneisen parameter cancel 8% of what the rest adds to the mean coefficient. In the coarser set that share is 17%.", "The bulk modulus changes far more steeply with the volume than a crystal's usually does. So only the static one is counted as a result, and the coefficients, which are divided by that at 0 K, are less sure.", "In DFT the crystal has no imaginary mode at the wavevectors that were calculated for these numbers, at the volume that it has at rest. It is stable throughout the zone in the learned potentials PET-OMAD and PET-MAD, on structures that the potentials relaxed and DFT didn't. But in the learned potential PET-OMat, which relaxes the structure in place of DFT, the crystal doesn't keep its structure. None of the distortions that DFT tried, frozen in with nothing relaxed, lowers its energy noticeably. If it has a very soft mode after all, so few wavevectors miss what that adds.", "A separate calculation of its harmonic spectrum, by frozen waves, found no imaginary mode at its own wavevectors.", "The remaining notes are on the crystal's structure and ground state.", "The crystal's relaxation moved far from the starting structure.", "The crystal lies 13 meV per atom above another structure of this formula, one from our own calculations in space group P4/n."]}, "run_times": {"this_property": ["The learned potential PET-OMAD, relaxation, and quasi-harmonic phonons in supercells (14-atom unit cell): 2.9 min on 4 vCPUs (AMD EPYC).", "The learned potential PET-MAD, relaxation, and quasi-harmonic phonons in supercells (14-atom unit cell): 3.8 min on 4 vCPUs (AMD EPYC).", "The learned potential PET-OMat, relaxation (14 atoms): 14 s on 4 vCPUs (AMD EPYC).", "The learned potential PET-MAD, search for soft phonons and shears in small supercells, with nothing relaxed (14-atom unit cell, 8 irreducible q-points): 45 s on 4 vCPUs (Intel Xeon).", "The learned potential PET-OMat, search for soft phonons and shears in small supercells, with nothing relaxed (14-atom unit cell, 8 irreducible q-points): 45 s on 4 vCPUs (Intel Xeon).", "r²SCAN+rVV10 single point, 382 runs: from 7 s (14 atoms, 224 k-points) to 2.8 min (56 atoms, 48 k-points) on 16 vCPUs, summing to 4.8 h.", "r²SCAN+rVV10 single point, 30 runs (14 atoms, 140 k-points): 8 to 16 s each on 4 vCPUs (AMD EPYC), summing to 6.4 min.", "Together these used 78 vCPU-hours."]}}